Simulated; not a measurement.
{"step": "Ga• + H₂ → Ga–H + H", "site": "a dangling bond on Ga, backed by three N", "place": "0.6 Å into the Al₀.₂₅Ga₀.₇₅N from interface 1, the metal face, (0001), of Al₀.₂₅Ga₀.₇₅N under SiO₂", "stack": "SiO₂ on the polar faces of Al₀.₂₅Ga₀.₇₅N", "series": ["a molecule that passivates one dangling bond and frees an H atom (at H156, a dangling bond on Ga, backed by three N) in a stack of SiO₂ on the polar faces of Al₀.₂₅Ga₀.₇₅N, by the molecule", "the step X• + H₂ → X–H + H (X is the site's own atom), at the dangling bonds in a stack of SiO₂ on the polar faces of Al₀.₂₅Ga₀.₇₅N"], "model": "The clean cell has 266 atoms and is 11.5 × 11.5 Å in the plane. It repeats 12 Å of Al₀.₂₅Ga₀.₇₅N and 13 Å of amorphous SiO₂, with no vacuum. In the plane the Al₀.₂₅Ga₀.₇₅N has r²SCAN's lattice constant of GaN (a = 3.184 Å). About a quarter of each plane's cations are Al, at random, but its band edges are an ordered alloy's. The film is one small, fully bonded network of about 2.3 g/cm³, which stands in for the glass. Interface 1 has nine Ga–O and three Al–O bonds to the film. Interface 2 has seven N–Si and four N–Ga bonds to the film, with four Ga atoms in the film beside it. Both faces' bonding was chosen by counting electrons, to fill every bond and to offset the crystal's polarisation. The cell has one threefold Al atom and three threefold O atoms. The cell began with the bonds of a model of SiO₂ on the polar faces of GaN. That is one of 48 networks that were annealed by switching bonds under a model of springs, with six H atoms on chosen sorts of site. The learned potential PET-MAD relaxed the lowest, and r²SCAN chose among eight for a low energy, a clean gap, a small field in the channel and a usual density. The cell was aged until 47 anneals and pushes with PET-MAD proposed nothing that r²SCAN put 0.01 eV lower. r²SCAN then relaxed its atoms and its period. A real interface has many local structures, and this is only one.", "method": "Plane-wave PAW DFT in our DFT code, with waves that fade out about a cutoff of 510 eV and end at 561, the one k-point (¼, ¼, ¼) and 0.01 eV of Gaussian smearing. A model of springs sketched routes for this step, with its possible partners and the sides from which they meet. A learned potential followed those, and proposed 3 routes. The meta-GGA r²SCAN took a single point at each one's top, and relaxed the ends of each, with all atoms free in a fixed lattice. It ran a climbing-image nudged elastic band of five inner images on 2 of them, and the one with about the lowest top is given, with a preference for the named bonds and for low ends. The screened hybrid HSE06 then relaxed that route's ends and band again. The values in the double range-separated hybrid HISS and the long-range corrected hybrid LC-ωPBE are single points on HSE06's structures. The values in r²SCAN+rVV10 and the GGA RPBE are single points on r²SCAN's structures. The periodic images of each stage's fitted dipole are removed by this study's own model of layered dielectrics. Every functional's start, top and end were solved with a search for lower electronic states. This is one step at one site of one model, and another mechanism can be lower. The energies have no vibrations, tunnelling or temperature.", "known_errors": "Against 10 measured activation energies of H₂'s reaction with dangling bonds and of the H's loss, with zero-point terms, HSE06 was 0.35 eV off on average (16% of their size). That missed our marks, but beat predicting no change between like cases. The others' mean misses were: HISS 0.36 eV (17%), r²SCAN 0.39 eV (18%). At the Si and Ge of a channel, its barriers counted from H₂ in the gas were on average 0.33 eV too low (21%), and its energies to free an H atom 0.48 eV too high (18%). Some of the measured barriers count from H₂ dissolved in the oxide, which could move that first error by 0.1 eV (6%) either way. Those are all in Si, SiGe, SiC or SiO₂, and no other material's, passivant's or step's energy was checked. In 162 cases drawn at random, a wider search from another seed found a top over 0.1 eV lower in r²SCAN for 11, by up to 1.05 eV (65% of its barrier). In 124 cases, VASP's r²SCAN barrier on the same structures differed by 0.01 eV on average (0.9%). A site alone was relaxed once from the clean stack's structure, with no search for lower forms. ", "notes": ["In HSE06 and r²SCAN the start's H₂ is stretched, so it is bound to the site and not free.", "In HSE06 and r²SCAN the H that is given off ends bonded to O152, and not as a free atom."], "conventions": "The reaction energy is the end's less the start's. Each is this route's own local minimum, with the reactants or the products side by side, and their lowest form can lie well under it. Atoms keep their numbers in the clean stack, but for added ones and the site's own H, which follow those, and z runs across the layers. Each near atom is given in one periodic image, so a bond may cross the cell's edge. An IAO charge is an atom's charge in our DFT code's intrinsic atomic orbitals.", "bonds_in_HSE06": {"broken": ["Al141–H268", "H267–H268"], "formed": ["Ga138–H267", "O152–H268"]}, "barrier_eV": {"HSE06": 1.31, "HISS": 1.38, "LC-ωPBE": 1.28, "r²SCAN": 1.24, "r²SCAN+rVV10": 1.23, "RPBE": 1.3}, "reverse_barrier_eV": {"HSE06": 1.21, "HISS": 1.29, "LC-ωPBE": 1.24, "r²SCAN": 1.06, "r²SCAN+rVV10": 1.06, "RPBE": 1.06}, "reaction_energy_eV": {"HSE06": 0.1, "HISS": 0.09, "LC-ωPBE": 0.04, "r²SCAN": 0.18, "r²SCAN+rVV10": 0.17, "RPBE": 0.24}, "eV over the neutral dangling bond alone and H₂ in the gas": {"start": {"HSE06": -0.23, "HISS": -0.35, "LC-ωPBE": -0.29, "r²SCAN": -0.28, "r²SCAN+rVV10": -0.38, "RPBE": 0.11}, "top": {"HSE06": 1.07, "HISS": 1.03, "LC-ωPBE": 0.99, "r²SCAN": 0.96, "r²SCAN+rVV10": 0.85, "RPBE": 1.41}, "end": {"HSE06": -0.13, "HISS": -0.27, "LC-ωPBE": -0.25, "r²SCAN": -0.1, "r²SCAN+rVV10": -0.21, "RPBE": 0.35}}, "eV over the neutral passivated site alone and a free H atom": {"start": {"HSE06": -1.43, "HISS": -1.42, "LC-ωPBE": -1.31, "r²SCAN": -1.57, "r²SCAN+rVV10": -1.63, "RPBE": -1.42}, "top": {"HSE06": -0.13, "HISS": -0.04, "LC-ωPBE": -0.03, "r²SCAN": -0.33, "r²SCAN+rVV10": -0.41, "RPBE": -0.12}, "end": {"HSE06": -1.33, "HISS": -1.33, "LC-ωPBE": -1.26, "r²SCAN": -1.39, "r²SCAN+rVV10": -1.46, "RPBE": -1.18}}, "reaction_energy_between_the_separated_parts_eV": {"HSE06": 1.2, "HISS": 1.07, "LC-ωPBE": 1.02, "r²SCAN": 1.29, "r²SCAN+rVV10": 1.26, "RPBE": 1.53}, "agreement_of_the_functionals": {"spread_of_the_barrier": "0.15 eV, or 11% of HSE06's barrier", "all_give_the_reaction_energy_one_sign": true}, "paths": {"HSE06": {"distance_along_it_angstrom": [0.0, 0.61, 1.58, 3.1, 4.41, 5.56, 6.53], "uncorrected_energy_eV": [0.0, 0.11, 0.02, 0.59, 1.31, 0.62, 0.1], "lengths_angstrom": {"Ga138–H267": [3.42, 3.31, 3.29, 2.26, 1.59, 1.53, 1.54], "Al141–H268": [1.92, 1.97, 1.92, 2.03, 1.99, 2.12, 2.56], "O152–H268": [2.68, 2.75, 2.66, 2.33, 2.19, 1.21, 0.98], "H267–H268": [0.78, 0.76, 0.78, 0.78, 1.61, 2.73, 2.97]}}, "r²SCAN": {"distance_along_it_angstrom": [0.0, 1.07, 1.63, 3.84, 4.68, 5.79, 6.66], "uncorrected_energy_eV": [0.0, 0.06, 0.14, 0.76, 1.24, 0.76, 0.18], "lengths_angstrom": {"Ga138–H267": [3.41, 3.56, 3.29, 2.02, 1.59, 1.53, 1.53], "Al141–H268": [1.92, 1.99, 1.98, 2.03, 1.96, 2.02, 2.55], "O152–H268": [2.67, 2.19, 2.6, 2.34, 2.24, 1.4, 0.99], "H267–H268": [0.78, 0.77, 0.76, 0.82, 1.57, 2.72, 2.97]}}}, "hydrogen's_vibrations_in_r²SCAN": {"moving_atoms_with_all_others_held": ["H267", "H268"], "harmonic_modes_per_cm": {"start": [374, 439, 639, 811, 1088, 3757], "top": ["591i", 457, 528, 701, 860, 1813], "end": [495, 564, 606, 1023, 2108, 3059], "H₂ in the gas": [4437]}, "zero_point_energy_to_add_eV": {"barrier": {"H": -0.17, "D": -0.121}, "top_over_H₂_in_the_gas": {"H": 0.0, "D": 0.0}, "reverse_barrier": {"H": -0.217, "D": -0.153}, "reaction_energy": {"H": 0.046, "D": 0.033}}}, "rates": {"about": "Estimates as (kT/h) exp(−barrier/kT), with any zero-point term above, and with no entropy or tunnelling. They are for atoms that already lie as at that end, so the supply of a reactant isn't in them. A barrier under 0.15 eV has none, nor has a path with no top between its ends, or an end that is held or that lies over a dip. The isotope ratio is from the harmonic partition functions of the modes above. An error of 0.1 eV is a factor of 18 at 125 °C, and of 6 at 400 °C.", "forward at 125 °C": {"log10_per_second": {"HSE06": -1.5, "HISS": -2.4, "LC-ωPBE": -1.1, "r²SCAN": -0.6, "r²SCAN+rVV10": -0.5, "RPBE": -1.4}, "spread_in_decades": 1.9, "rate_over_that_with_D_for_every_moving_H": 4.8}, "forward at 400 °C": {"log10_per_second": {"HSE06": 4.6, "HISS": 4.1, "LC-ωPBE": 4.8, "r²SCAN": 5.1, "r²SCAN+rVV10": 5.2, "RPBE": 4.7}, "spread_in_decades": 1.1, "rate_over_that_with_D_for_every_moving_H": 2.7}, "reverse at 125 °C": {"log10_per_second": {"HSE06": 0.3, "HISS": -0.7, "LC-ωPBE": 0.0, "r²SCAN": 2.2, "r²SCAN+rVV10": 2.2, "RPBE": 2.2}, "spread_in_decades": 2.9, "rate_over_that_with_D_for_every_moving_H": 6.2}, "reverse at 400 °C": {"log10_per_second": {"HSE06": 5.7, "HISS": 5.1, "LC-ωPBE": 5.5, "r²SCAN": 6.8, "r²SCAN+rVV10": 6.8, "RPBE": 6.8}, "spread_in_decades": 1.7, "rate_over_that_with_D_for_every_moving_H": 2.9}}, "electrons_in_HSE06": {"gap of Al₀.₂₅Ga₀.₇₅N, eV": 3.72, "start": {"iao_charges": {"H267": 0.15, "H268": 0.01, "Ga138": 0.6}, "hirshfeld_spins": {"Ga138": 0.53}, "localised orbitals over the valence edge of Al₀.₂₅Ga₀.₇₅N": [{"eV": 2.3, "spin": "up", "filling": 1.0, "largest_shares": {"Ga138": 0.51, "N122": 0.09, "N124": 0.08, "N125": 0.08}}]}, "top": {"iao_charges": {"H267": -0.09, "H268": 0.1, "Ga138": 0.69}, "hirshfeld_spins": {"H268": 0.41, "Al141": 0.16, "Ga138": 0.08, "H267": 0.07}, "localised orbitals over the valence edge of Al₀.₂₅Ga₀.₇₅N": [{"eV": 0.14, "spin": "up", "filling": 1.0, "largest_shares": {"H268": 0.25, "H267": 0.23, "Ga138": 0.06, "N125": 0.06}}, {"eV": 2.76, "spin": "down", "filling": 0.0, "largest_shares": {"H268": 0.46, "Al141": 0.12, "H267": 0.09}}]}, "end": {"iao_charges": {"H267": -0.13, "H268": 0.39, "Ga138": 0.66}, "hirshfeld_spins": {"Al141": 0.46, "H268": 0.08}, "localised orbitals over the valence edge of Al₀.₂₅Ga₀.₇₅N": [{"eV": 2.7, "spin": "up", "filling": 1.0, "largest_shares": {"Al141": 0.4, "H268": 0.18}}]}}, "ends_in_HSE06": {"start": [{"atom": "H267", "bonds_angstrom": {"H268": 0.784}}, {"atom": "H268", "bonds_angstrom": {"H267": 0.784, "Al141": 1.924}, "bond_angles_degrees": [84.9]}, {"atom": "Ga138", "bonds_angstrom": {"N122": 1.992, "N124": 2.0, "N125": 2.016}, "bond_angles_degrees": [104.5, 105.3, 109.8]}], "end": [{"atom": "H267", "bonds_angstrom": {"Ga138": 1.536}}, {"atom": "H268", "bonds_angstrom": {"O152": 0.983}}, {"atom": "Ga138", "bonds_angstrom": {"H267": 1.536, "N125": 1.974, "N124": 1.979, "N122": 1.986}, "bond_angles_degrees": [105.6, 105.7, 107.5, 111.6, 112.2, 114.1]}]}, "near_atoms_in_HSE06_angstrom": {"start": {"H268": [-0.12, 1.28, 0.24], "H267": [-0.69, 0.75, 0.2], "Al141": [-0.09, 1.16, -1.68], "O152": [-2.01, -0.62, 0.24], "Ga138": [0.83, -1.91, -1.31], "N125": [1.26, -0.06, -1.97], "O259": [1.15, -0.62, 2.14], "N123": [-1.79, 0.69, -2.15], "Ga148": [-2.23, -1.12, -1.5], "O219": [1.43, 1.88, 1.93], "Si197": [2.3, 0.53, 2.01], "N122": [-0.95, -2.49, -2.01], "H155": [-2.88, 2.07, 0.22], "Si198": [0.82, -2.07, 2.8], "N126": [0.4, 2.89, -2.13], "Si201": [-3.31, -0.55, 1.19], "O226": [-0.71, -2.58, 2.67], "Ga149": [-3.11, 1.93, -1.3], "O154": [0.97, 3.78, 0.18], "Si178": [1.2, 3.46, 1.78], "O260": [-3.28, 0.75, 2.19], "O266": [1.85, -3.12, 2.14], "N124": [2.16, -3.09, -2.21], "O242": [-3.18, -1.8, 2.2], "O151": [3.25, -3.74, 0.06], "Ga140": [3.9, -2.72, -1.41], "Ga137": [1.83, -4.84, -1.59]}, "top, those over 0.1 Å from the start": {"H268": [0.0, 0.0, 0.0], "H267": [0.63, -1.47, 0.12], "Ga138": [0.82, -1.84, -1.42], "N125": [1.33, -0.06, -2.08], "O259": [1.08, -0.54, 2.29], "O219": [1.38, 1.93, 1.71], "O154": [0.79, 3.93, 0.12], "Si178": [1.09, 3.5, 1.71], "O266": [1.79, -3.04, 2.1]}, "end, those over 0.1 Å from the start": {"H268": [-1.32, 0.01, 0.43], "H267": [0.81, -2.04, 0.17], "Al141": [-0.05, 1.16, -1.48], "O259": [1.11, -0.56, 2.24], "Ga148": [-2.21, -1.13, -1.6], "Si201": [-3.41, -0.55, 1.27], "O154": [0.9, 3.86, 0.14]}}, "other_routes_in_r²SCAN": ["Its top lies 0.11 eV under the given one's."], "run_times": ["r²SCAN relaxation in our DFT code (266 atoms): 43 s on 16 vCPUs (AMD EPYC).", "r²SCAN single point with a search for lower states in our DFT code, 5 runs (265 to 267 atoms): 146 to 348 s each on 16 vCPUs (AMD EPYC, Intel Xeon).", "sketches of the reaction's routes from a model of springs: 2 s on 2 vCPUs (AMD EPYC).", "searches for saddles and their ends with a learned potential, and not DFT (267 atoms): 61 s on one shared H100.", "r²SCAN single point in our DFT code, 3 runs (267 atoms): 83 to 105 s each on 16 vCPUs (AMD EPYC).", "r²SCAN relaxation of a reaction's end in our DFT code, 7 runs (265 to 267 atoms): 151 to 364 s each on 16 vCPUs (AMD EPYC, Intel Xeon).", "r²SCAN elastic band in our DFT code, 2 runs (267 atoms): 1,859 to 3,566 s each on 32 vCPUs (AMD EPYC, Intel Xeon).", "HSE06 relaxation in our DFT code (266 atoms): 25 s on one H100.", "HSE06 single point with a search for lower states in our DFT code (266 atoms): 35 s on one H200.", "HSE06 relaxation of a reaction's end in our DFT code (267 atoms): 832 s on 32 vCPUs (Intel Xeon).", "HSE06 relaxation of a reaction's end in our DFT code, 2 runs (265 to 267 atoms): 24 to 31 s each on one H100.", "HSE06 elastic band in our DFT code (267 atoms): 278 s on one H100.", "HSE06 single point with a search for lower states in our DFT code, 4 runs (265 to 267 atoms): 37 to 54 s each on one H100.", "HISS single point with a search for lower states in our DFT code, 5 runs (265 to 267 atoms): 52 to 73 s each on one H100.", "RPBE single point with a search for lower states in our DFT code, 5 runs (265 to 267 atoms): 142 to 176 s each on 16 vCPUs (AMD EPYC, Intel Xeon).", "r²SCAN+rVV10 single point with a search for lower states in our DFT code, 5 runs (265 to 267 atoms): 160 to 279 s each on 16 vCPUs (AMD EPYC, Intel Xeon).", "LC-ωPBE single point with a search for lower states in our DFT code, 4 runs (265 to 267 atoms): 83 to 110 s each on one H100.", "LC-ωPBE single point with a search for lower states in our DFT code (266 atoms): 67 s on one H200.", "r²SCAN displacements of hydrogen in our DFT code, 3 runs (267 atoms): 583 to 810 s each on 16 vCPUs (AMD EPYC, Intel Xeon)."]}